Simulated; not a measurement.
{"formula": "Sc2Te3", "space_group": "Fddd", "property": "Seebeck coefficient against doping and temperature", "of": {"carriers": "holes"}, "method": {"name": "Boltzmann equation at a constant relaxation time, on HSE06's bands with spin–orbit coupling, as our own script fitted them to its levels and r²SCAN's", "program": "The DFT code and BoltzTraP2 26.3.1", "known_error": "In our tests on five undoped semimetals at 300 K, it had the wrong sign in two, and missed the measured coefficients by 8 to 79 μV/K, while it gave another, Fe₂VAl, a false gap of about 1 eV. In later tests with the DFT code on ScAs and WSi₂, whose bands overlap by over 1 eV, it had the right signs, and missed their small coefficients by up to 7 μV/K. In our tests on 16 doped crystals with gaps under 1 eV in r²SCAN, it missed 66 measured coefficients by 20 μV/K in the median, and nine in ten by under 70."}, "notes": ["BoltzTraP2 interpolated the bands from 236 k-points that symmetry leaves distinct, and misses further points near the edges by about 2 meV.", "The undoped values hang on the gap, and the coefficient above all on the assumption that electrons and holes have the same relaxation time. At 300 K they hold only for a perfect crystal, since a real one's defects can outnumber so few carriers.", "Each mass is that of one parabolic band with as many holes and the same conductivity or Seebeck coefficient. Those are of the holes alone, and count the undoped crystal's own among them.", "The values without an axis are for grains of all orientations side by side.", "While one sign of carrier conducts, the coefficient depends on how the relaxation time changes with energy, and not on its length. The second set of values has scattering in proportion to the density of states, which in doped crystals missed measurements by more, nearly always falling short, and sometimes had the wrong sign.", "The highest power factor is sought among the dopings of 10¹⁷ to 10²¹ per cm³ that give the coefficient the carriers' own sign, and leave the Fermi level within 0.5 eV of the gap.", "Doping only moves the Fermi level in the static crystal's bands, which is crude at 10²¹ per cm³. Phonon drag and polarons are left out, and whether the crystal can be so doped or so heated isn't calculated.", "The remaining notes are on the crystal's structure and ground state.", "With spin–orbit coupling a gap in r²SCAN+rVV10 is usually too narrow, so it needn't be nearer the real one than the gap without."], "caution": "Some of these results are doubtful; see the notes after them.", "structure": {"origin_choice": 2, "cell": {"a": 8.255, "b": 11.661, "c": 24.681}, "sites": [["Sc", "16g", 0.125, 0.125, 0.0428], ["Sc", "16g", 0.125, 0.125, 0.3746], ["Te", "16e", 0.378, 0.125, 0.125], ["Te", "32h", 0.1247, 0.3749, 0.5419]], "relaxed_in": "r²SCAN+rVV10", "starting_structure": "a measured one from the Crystallography Open Database"}, "values": {"net_doping_per_cm3": [1e+18, 1e+19, 1e+20, 1e+21], "seebeck_coefficient_microvolt_per_K": {"300 K": [361, 178, 53, null], "600 K": [71, 224, 102, null], "900 K": [13, 99, 138, null]}, "seebeck_coefficient_with_scattering_by_density_of_states_microvolt_per_K": {"300 K": [294, 132, 24, null], "600 K": [219, 193, 55, null], "900 K": [152, 164, 84, null]}, "seebeck_coefficient_by_axis_microvolt_per_K": {"a": {"300 K": [360, 179, 53, null], "600 K": [57, 222, 102, null], "900 K": [-1, 89, 139, null]}, "b": {"300 K": [367, 179, 53, null], "600 K": [77, 225, 102, null], "900 K": [18, 103, 139, null]}, "c": {"300 K": [356, 176, 53, null], "600 K": [80, 224, 102, null], "900 K": [23, 106, 136, null]}}, "conductivity_over_relaxation_time_1e18_per_ohm_m_s": {"300 K": [0.12, 1.1, 9.4, null], "600 K": [0.5, 1.1, 9.1, null], "900 K": [1.9, 2.1, 8.7, null]}, "conductivity_over_relaxation_time_by_axis_1e18_per_ohm_m_s": {"a": {"300 K": [0.11, 1.1, 9.3, null], "600 K": [0.5, 1.1, 8.9, null], "900 K": [1.9, 2.1, 8.5, null]}, "b": {"300 K": [0.11, 1.1, 9.3, null], "600 K": [0.49, 1.1, 9.0, null], "900 K": [1.9, 2.1, 8.6, null]}, "c": {"300 K": [0.12, 1.2, 9.7, null], "600 K": [0.51, 1.2, 9.3, null], "900 K": [1.9, 2.2, 8.8, null]}}, "undoped_seebeck_coefficient_microvolt_per_K": {"300 K": 47, "600 K": 12, "900 K": 2}, "undoped_seebeck_coefficient_with_scattering_by_density_of_states_microvolt_per_K": {"300 K": 362, "600 K": 204, "900 K": 149}, "undoped_seebeck_coefficient_by_axis_microvolt_per_K": {"a": {"300 K": 26, "600 K": -4, "900 K": -12}, "b": {"300 K": 52, "600 K": 18, "900 K": 7}, "c": {"300 K": 64, "600 K": 21, "900 K": 11}}, "undoped_conductivity_over_relaxation_time_1e18_per_ohm_m_s": {"300 K": 0.014, "600 K": 0.48, "900 K": 1.9}, "undoped_conductivity_over_relaxation_time_by_axis_1e18_per_ohm_m_s": {"a": {"300 K": 0.014, "600 K": 0.48, "900 K": 1.9}, "b": {"300 K": 0.014, "600 K": 0.47, "900 K": 1.9}, "c": {"300 K": 0.014, "600 K": 0.48, "900 K": 1.9}}, "undoped_carriers_of_each_sign_per_cm3": {"300 K": 7.1e+16, "600 K": 2.6e+18, "900 K": 1.2e+19}, "fermi_level_below_the_valence_band_top_eV": {"300 K": [-0.04, 0.04, 0.2, null], "600 K": [-0.08, -0.01, 0.18, null], "900 K": [-0.06, -0.03, 0.16, null]}, "conductivity_mass_in_electron_masses": {"300 K": [0.25, 0.25, 0.3, null], "600 K": [0.27, 0.27, 0.31, null], "900 K": [0.3, 0.3, 0.33, null]}, "seebeck_mass_in_electron_masses": {"300 K": [0.37, 0.37, 0.39, null], "600 K": [0.37, 0.37, 0.4, null], "900 K": [0.39, 0.39, 0.41, null]}, "highest_power_factor_over_relaxation_time_1e10_W_per_m_K2_s": {"300 K": 3.7, "600 K": 9.7, "900 K": 17}, "doping_at_that_power_factor_per_cm3": {"300 K": 2e+19, "600 K": 6e+19, "900 K": 1e+20}, "seebeck_coefficient_at_that_power_factor_microvolt_per_K": {"300 K": 144, "600 K": 130, "900 K": 122}, "gap_of_these_bands_eV": 0.26}, "ground_state": {"method": "r²SCAN+rVV10", "program": "dft", "energy_above_hull_meV_per_atom": 0, "magnetic_order": "none"}, "notes_on_the_results": {"notes": ["The bands are r²SCAN's, corrected by a fit to HSE06's own levels at 34 k-points. Near the edges the fit misses a point that is left out of it by about 2 meV, on average.", "The bands have a gap of 0.26 eV, against an overlap of 0.03 eV in r²SCAN with spin–orbit coupling. HSE06 was made self-consistent on a thin k-mesh, which can widen a narrow gap by about 0.05 eV.", "Within 0.3 eV of their top, the valence bands have maxima at Γ (one valley, shared by 2 bands).", "The undoped crystal's own electrons and holes change the coefficient by 10 μV/K or more up to 10¹⁹ per cm³ at 600 K and up to 10¹⁹ at 900 K, and the second set's often at heavier doping and lower temperature too. Those values hang on the gap, and on giving electrons and holes the same relaxation time.", "A null Seebeck coefficient at one doping is where the Fermi level would lie over 0.5 eV beyond the gap, which wasn't calculated.", "The remaining notes are on the crystal's structure and ground state.", "In r²SCAN+rVV10, a gap as narrow as this crystal's is often half the real one, or less."]}, "run_times": {"this_property": ["r²SCAN single point (20 atoms, 25 k-points): 12 s on 4 vCPUs (AMD EPYC).", "r²SCAN single point (20 atoms, 96 k-points): 12 s on 16 vCPUs (AMD EPYC).", "r²SCAN single point with band energies, 2 runs (20 atoms, 48 k-points): 14 s (bands at 18 k-points) and 26 s (bands at 63 k-points) on 16 vCPUs (AMD EPYC).", "r²SCAN+SOC single point with band energies, 10 runs (20 atoms, 32 k-points): from 28 s (bands at 4 k-points) to 90 s (bands at 42 k-points) on 16 vCPUs (AMD EPYC), summing to 11 min.", "Gaussian-process model of a hybrid's correction to the bands, 3 runs: 1 to 2 s each on 4 vCPUs (Intel Xeon), summing to 4 s.", "HSE06+SOC single point with band energies, 5 runs (20 atoms, 9 k-points, bands at 6 k-points, light settings): 3.1 to 3.8 min each on 32 vCPUs (AMD EPYC), summing to 17 min.", "BoltzTraP2, band interpolation and Boltzmann transport (20 atoms, 10 bands, 236 irreducible k-points): 5 s on 4 vCPUs (Intel Xeon).", "BoltzTraP2, band interpolation and search for valleys (20 atoms, 10 bands, 236 irreducible k-points): 4 s on 4 vCPUs (Intel Xeon).", "Together these used 12 vCPU-hours."]}}